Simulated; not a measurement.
{"formula": "La5Mg4Cu", "space_group": "P4/mmm", "property": "electric field gradients and quadrupole couplings", "method": {"name": "r²SCAN", "program": "dft", "known_error": "In our tests on 74 crystals, none a known magnet or with a U, 83 quadrupole couplings lay typically 10% from the measured ones, but small ones can be far off, and in four salts with nearly degenerate d orbitals Fe's Mössbauer splittings were mostly 1.6 to 3 times too large."}, "notes": ["The gradients are for atoms at rest. Vzz is the tensor's principal value of largest size. A coupling is the size of eQVzz/h, for the isotope's tabulated quadrupole moment Q (Stone, IAEA, INDC(NDS)-0833, 2021). A site's number counts its element's sites in the structure's order.", "The gradients are those of the magnetic state, whose order, uneven filling of the orbitals or slight distortion can give a site a gradient or an asymmetry that the structure's symmetry forbids. Where it makes a site's atoms differ, the largest is given. An NQR line leaves out the hyperfine field of that order, which would split it."], "caution": "The crystal's structure or ground state is in some doubt; see the notes after the results.", "values": {"sites": {"La1": {"Vzz_1e21_V_per_m2": -2.44, "asymmetry": 0.0, "isotope": "139La", "quadrupole_coupling_size_MHz": 12.1, "highest_NQR_line_MHz": 2.6}, "La2": {"Vzz_1e21_V_per_m2": -3.84, "asymmetry": 0.0, "isotope": "139La", "quadrupole_coupling_size_MHz": 19.1, "highest_NQR_line_MHz": 4.1}, "La3": {"Vzz_1e21_V_per_m2": 6.05, "asymmetry": 0.0, "isotope": "139La", "quadrupole_coupling_size_MHz": 30.1, "highest_NQR_line_MHz": 6.46}, "Mg1": {"Vzz_1e21_V_per_m2": 0.16, "asymmetry": 0.0, "isotope": "25Mg", "quadrupole_coupling_size_MHz": 0.747, "highest_NQR_line_MHz": 0.224}, "Mg2": {"Vzz_1e21_V_per_m2": 0.12, "asymmetry": 0.0, "isotope": "25Mg", "quadrupole_coupling_size_MHz": 0.577, "highest_NQR_line_MHz": 0.173}, "Cu": {"Vzz_1e21_V_per_m2": -1.03, "asymmetry": 0.0, "Vzz_axis": "along c", "isotope": "63Cu", "quadrupole_coupling_size_MHz": 5.46, "highest_NQR_line_MHz": 2.73}}}, "structure": {"cell": {"a": 3.867, "c": 20.04}, "sites": [["La", "1a", 0, 0, 0], ["La", "2g", 0, 0, 0.2057], ["La", "2g", 0, 0, 0.419], ["Mg", "2h", 0.5, 0.5, 0.1029], ["Mg", "2h", 0.5, 0.5, 0.3099], ["Cu", "1d", 0.5, 0.5, 0.5]], "relaxed_in": "r²SCAN", "starting_structure": "a calculated one from the Alexandria database"}, "ground_state": {"method": "r²SCAN", "program": "dft", "energy_above_hull_meV_per_atom": 20, "magnetic_order": "ferrimagnetic", "kind_of_order_is_decided_in_this_method": false}, "notes_on_the_results": {"notes": ["By Löwdin's projections, Cu's d orbitals hold 9.70 electrons, and dxy + dx²−y² − (dxz + dyz)/2 − dz² is −0.02, with z along the axis of Vzz. These counts move charge from anions to cations, so they compare only between sites with like neighbours, and to about 0.03 electron. A positive imbalance makes Vzz more positive, but uneven p orbitals, which aren't counted, often outweigh it.", "At La1, La2, La3, Mg1 and Mg2, a coarser mesh of k-points may change the gradient by up to a quarter, or by 0.04 × 10²¹ V/m² where it is small.", "The remaining notes are on the crystal's structure and ground state.", "The magnetic order is undecided, since the lowest states are too close to rank with confidence. DFT often gives a metal weak moments that the real one lacks, so this one's may not be real."]}, "run_times": {"this_property": ["r²SCAN single point with electric field gradients, 2 runs (10 atoms, spin-polarised): 51 s (676 k-points) and 97 s (1,350 k-points) on 16 vCPUs (AMD EPYC).", "r²SCAN single point (10 atoms, 324 k-points, spin-polarised): 37 s on 16 vCPUs (AMD EPYC).", "Together these used 49 vCPU-minutes."]}}